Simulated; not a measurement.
{"formula": "Mg2Ag3Zn2", "space_group": "C2/m", "property": "relaxed structure and formation energy", "method": {"name": "r²SCAN", "program": "dft", "known_error": "On alloys and other crystals with few anions or none in our tests, it missed measured formation enthalpies by 0.05 eV per atom and volumes by 1.5% on average. Its competing phases and elements may have used any of our builds. Put on one zero, their energies agreed within 0.13 meV per atom in nine of ten, but about one magnetic run in fifty ended in another state."}, "notes": ["A learned potential took the relaxation's first steps, and DFT finished it. No distortion of lower symmetry was looked for, except any that an order of spins or orbitals brings, so the crystal may be unstable against one.", "The hull is built from a list of measured and predicted phases of these elements, in the same method. Most of those were relaxed by a learned potential and then loosely by DFT, which in a few left the potential's cell as it was.", "In our tests the cohesive energies of 22 transition metals missed by 0.4 eV per atom on average, and a compound carries its elements' errors in proportion.", "The states at the Fermi level are averaged over about 0.1 eV.", "A label such as Ag1 counts that element's sites, in the structure's order.", "The formation energy is relative to hcp Mg, fcc Ag and hcp Zn.", "Our list of phases has no other structure of this formula, so none was compared."], "caution": "Some of these results are doubtful; see the notes after them.", "values": {"formation_energy_eV_per_atom": -0.112, "energy_above_hull_meV_per_atom": 40, "cohesive_energy_eV_per_atom": 2.25, "band_gap_eV": 0.0, "states_at_fermi_level_per_eV_per_atom": 0.25, "unenhanced_sommerfeld_coefficient_mJ_per_K2_per_mol_of_atoms": 0.59, "density_g_per_cm3": 7.11, "volume_Å3_per_atom": 16.79, "magnetic_order": "none", "dimensions_of_bonding": 3, "is_polar": false, "nearest_neighbours_Å": {"Zn–Zn": 2.56, "Ag–Zn": 2.63, "Mg–Ag": 2.81}, "neighbours": {"Mg": "7 Ag at 2.81 to 3.14 Å, 5 Zn (3 at 2.82 and 2 at 3.16 Å) and 1 Mg at 3.02 Å", "Ag1": "2 Zn at 2.63 Å, 4 Mg at 2.81 Å and 6 Ag (2 at 2.87 and 4 at 3.23 Å)", "Ag2": "3 Zn (2 at 2.70 and 1 at 2.75 Å), 5 Mg at 2.83 to 3.14 Å and 5 Ag (1 at 2.87, 2 at 3.04 and 2 at 3.23 Å)", "Zn": "1 Zn at 2.56 Å, 4 Ag (1 at 2.63, 2 at 2.70 and 1 at 2.75 Å) and 5 Mg (3 at 2.82 and 2 at 3.16 Å)"}, "lowest_mixture_of_other_formulas": [{"formula": "Mg2AgZn3", "space_group": "R-3m", "share_of_atoms": 0.534, "formation_energy_eV_per_atom": -0.176, "structure_is_from": "Alexandria"}, {"formula": "MgAg3", "space_group": "Cmcm", "share_of_atoms": 0.431, "formation_energy_eV_per_atom": -0.13, "structure_is_by_analogy": true}, {"formula": "Ag6Zn7", "space_group": "R-3m", "share_of_atoms": 0.035, "formation_energy_eV_per_atom": -0.052, "structure_is_from": "Alexandria"}], "energy_above_that_mixture_meV_per_atom": 40}, "structure": {"cell": {"a": 9.617, "b": 4.494, "c": 5.446, "beta": 86.86}, "sites": [["Mg", "4i", 0.4134, 0, 0.2766], ["Ag", "2a", 0, 0, 0], ["Ag", "4i", 0.2865, 0, 0.8196], ["Zn", "4i", 0.1271, 0, 0.4156]], "relaxed_in": "r²SCAN", "before_relaxation": {"source": "a calculated one from the Alexandria database", "space_group": "C2/m", "cell": {"a": 9.262, "b": 4.203, "c": 6.292, "beta": 95.93}, "sites": [["Mg", "4i", 0.4172, 0, 0.2732], ["Ag", "2a", 0, 0, 0], ["Ag", "4i", 0.2899, 0, 0.8338], ["Zn", "4i", 0.1333, 0, 0.4282]]}}, "notes_on_the_results": {"notes": ["The crystal's relaxation moved far from the starting structure.", "No lower state came from starting with parallel spins."]}, "run_times": {"relaxation_and_ground_state": ["The learned potential PET-MAD, first guess at the structure, which DFT may not use (7 atoms): 11 s on 4 vCPUs (AMD EPYC).", "r²SCAN single point, 4 runs (7 atoms): from 20 s (100 k-points, spin-polarised) to 33 s (288 k-points, spin-polarised, light settings) on 4 vCPUs (Intel Xeon), summing to 1.7 min.", "r²SCAN single point (7 atoms, 972 k-points): 13 s on 16 vCPUs (Intel Xeon).", "r²SCAN relaxation, 2 runs (7 atoms): 11 s (320 k-points, 5 steps) and 44 s (972 k-points, 12 steps) on 16 vCPUs (Intel Xeon).", "r²SCAN single point with band energies (7 atoms, 384 k-points, bands at 501 k-points): 14 s on 16 vCPUs (Intel Xeon).", "Together these used 30 vCPU-minutes."]}}